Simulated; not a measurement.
{"formula": "Mg2InTaO6", "space_group": "R3", "property": "dielectric response", "method": {"name": "r²SCAN perturbation theory, at 0 K", "program": "dft", "known_error": "In our tests against measurements, in r²SCAN, electronic permittivities under 5, in transition metals' compounds, were typically 10% off (4 crystals), and static ones under 20 were 4% off (85, mostly measured at room temperature)."}, "notes": ["The indices and the reflectance, at normal incidence, hold well below the gap and above the vibrations, and the polarisability is by Clausius and Mossotti's relation. A single permittivity is a mean over directions, and the single index and the reflectance follow from the mean electronic permittivity. The principal indices are listed lowest first, and the birefringence is their spread.", "Tensors have x along a and y in the plane of a and b, and a Born tensor is that of the atom at its site's listed position, with a row for each direction of the field. An element's sites are numbered in the structure's order.", "The listed frequencies are harmonic, at Γ and transverse, with each degenerate set given once. Stability away from Γ wasn't calculated.", "The static permittivity is for a cell that keeps its shape, so it leaves out any part from a piezoelectric strain.", "The values leave out spin–orbit coupling.", "The remaining notes are on the crystal's structure and ground state.", "In a wide-gap oxide of Ti, V, Nb, Ta, Mo or W, the gap in r²SCAN is typically 0 to 15% below the measured edge of absorption, by our tests."], "structure": {"cell": {"a": 5.241, "c": 14.131}, "sites": [["Mg", "3a", 0, 0, 0], ["Mg", "3a", 0, 0, 0.5003], ["In", "3a", 0, 0, 0.2135], ["Ta", "3a", 0, 0, 0.7071], ["O", "9b", 0.009, 0.7143, 0.6087], ["O", "9b", 0.0275, 0.3421, 0.7699]], "relaxed_in": "r²SCAN", "starting_structure": "a calculated one, made by putting other elements into a structure from the Materials Project or the Crystallography Open Database and relaxing it with the learned potential PET-OMat"}, "values": {"static_permittivity": 15.2, "electronic_permittivity": 3.96, "ionic_permittivity": 11.2, "refractive_index": 1.99, "principal_refractive_indices": [1.974, 1.999, 1.999], "birefringence": 0.026, "reflectance_below_the_gap": 0.11, "electronic_polarisability_Å3_per_formula_unit": 13.3, "static_permittivity_tensor": [[14.0, 0, 0], [0, 14.0, 0], [0, 0, 17.5]], "electronic_permittivity_tensor": [[4.0, 0, 0], [0, 4.0, 0], [0, 0, 3.9]], "born_charges_e": [{"site": "Mg1", "mean": 2.02, "tensor": [[2.22, -0.14, 0], [0.14, 2.22, 0], [0, 0, 1.63]]}, {"site": "Mg2", "mean": 2.15, "tensor": [[2.04, 0.28, 0], [-0.28, 2.04, 0], [0, 0, 2.35]]}, {"site": "In", "mean": 3.67, "tensor": [[3.61, -0.56, 0], [0.56, 3.61, 0], [0, 0, 3.8]]}, {"site": "Ta", "mean": 6.11, "tensor": [[6.23, 0.68, 0], [-0.68, 6.23, 0], [0, 0, 5.88]]}, {"site": "O1", "mean": -2.29, "tensor": [[-1.94, 0.27, 0.14], [0.42, -2.58, -0.92], [0.1, -0.77, -2.35]]}, {"site": "O2", "mean": -2.36, "tensor": [[-1.83, 0.45, 0.38], [0.48, -3.05, -0.87], [0.49, -1.06, -2.2]]}], "infrared_active_frequencies_cm-1": [161, 186, 219, 248, 280, 294, 308, 349, 357, 395, 415, 432, 466, 533, 566, 573, 617, 772], "permittivity_that_each_adds": [0.39, 0.52, 1.99, 2.34, 0.09, 0.0, 1.53, 0.0, 1.04, 0.05, 0.96, 0.06, 1.23, 0.21, 0.23, 0.32, 0.27, 0.01], "other_optical_frequencies_cm-1": [], "highest_polar_longitudinal_frequency_cm-1": 781}, "ground_state": {"method": "r²SCAN", "program": "dft", "energy_above_hull_meV_per_atom": 21, "magnetic_order": "none"}, "notes_on_the_results": {"notes": ["Of the 11.2 that the ions add to the mean permittivity, 2.34 comes from the vibration at 248 cm⁻¹ (kinetic energy 64% O and 22% Mg), 1.99 from that at 219 cm⁻¹ (39% O, 34% Mg and 18% Ta) and 1.53 from that at 308 cm⁻¹ (61% Mg and 37% O). The lowest vibration that adds 0.1 or more is at 161 cm⁻¹ (57% In, 23% Ta and 14% Mg), and adds 0.39. The polar vibrations' mean frequency, weighted by what each adds and taken over inverse squares, is 274 cm⁻¹.", "The lowest optical vibration's kinetic energy is 57% In, 23% Ta and 14% Mg, and the highest one's 100% O."]}, "run_times": {"this_property": ["r²SCAN DFPT Γ-point phonons, permittivity and Born charges with their ground state (10 atoms, 98 k-points, further k-points of its own for the field's response): 17 s on 16 vCPUs (Intel Xeon)."]}}